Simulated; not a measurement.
{"formula": "Tl2VI4Cl2", "space_group": "C2/m", "property": "refractive index and optical absorption", "method": {"name": "r²SCAN+U+rVV10 by independent particles, moved to HSE06's gap, without excitons, local fields, phonons or spin–orbit coupling", "program": "dft", "known_error": "We have no test on magnets, and in our tests on 54 other crystals with direct gaps over 1.2 eV, it missed the refractive index measured below the gap by 3% on average."}, "notes": ["Spin–orbit coupling, which is left out, narrows the band gap by an estimated 0.06 eV, and may move the onsets by as much.", "HSE06 can hold up moments and open a false gap in a compound that is really a metal, as many with one d electron or a mixed valence are.", "The onsets share the error of HSE06's gap. In our tests on 44 magnetic insulators of 3d metals, HSE06 missed the measured gap, mostly an edge of absorption, by 0.7 eV on average, and was usually too wide.", "Coordinates of k are in the reciprocal axes of the conventional cell.", "The remaining notes are on the crystal's structure and ground state.", "In our tests on five chlorides and bromides, the gap in r²SCAN with a U was up to 1.5 eV too narrow.", "r²SCAN+U+rVV10 can choose the wrong magnetic order, or give one to a crystal that really has none.", "A U can give moments to a compound with one d electron that really has none, as it does the metal SrVO₃, and VO₂, whose ions really pair."], "caution": "Some of these results are doubtful; see the notes after them.", "values": {"refractive_index_at_long_wavelengths": 2.67, "electronic_permittivity": 7.12, "refractive_index_at_589_nm": 2.33, "refractive_index_at_589_nm_by_polarisation": {"at 35° from c": 2.33, "at 39° from a": 2.25, "along b": 2.47}, "birefringence_at_long_wavelengths": 0.23, "birefringence_at_589_nm": 0.217, "abbe_number": null, "onset_of_direct_absorption_at_1_per_μm_eV": 1.34, "onset_above_band_gap_eV": 0.08, "onset_of_direct_absorption_at_10_per_μm_eV": 1.54, "direct_absorption_at_589_nm_per_μm": 14, "efficiency_of_an_ideal_solar_cell_0.5_μm_thick_by_direct_absorption_percent": 31.1}, "structure": {"cell": {"a": 12.131, "b": 7.983, "c": 6.081, "beta": 94.54}, "sites": [["Tl", "4i", 0.3608, 0, 0.2226], ["V", "2a", 0, 0, 0], ["I", "8j", 0.1172, 0.2479, 0.2398], ["Cl", "4i", 0.1264, 0, 0.7583]], "relaxed_in": "r²SCAN+U+rVV10 (U = 1 eV on V)", "starting_structure": "a calculated one from the Alexandria database"}, "ground_state": {"method": "r²SCAN+U+rVV10", "program": "dft", "energy_above_hull_meV_per_atom": 102, "magnetic_order": "ferromagnetic", "kind_of_order_is_decided_in_this_method": false}, "notes_on_the_results": {"notes": ["Every transition is moved up by 0.74 eV, which makes the least direct gap 1.30 eV, as in HSE06. The band gap in HSE06 is 1.27 eV, and without a phonon or the flip of a spin nothing is absorbed between the two.", "The transition across r²SCAN+U+rVV10's least direct gap, at a point near k = (0.17, 0, 0.37), is weak: its Kane energy 2|p|²/m is 0.07 eV, as a mean over polarisations. The first transition at that point whose mean Kane energy is 1 eV or more lies 2.05 eV higher.", "Some polarisation reaches 1 per μm at 1.31 eV, and at 1.41 eV all of them do, a spread of 0.10 eV. The first polarisation lies at 4° from c and the last along b, 90° apart.", "Up to 8 eV, the mean ε₂, smoothed by 0.1 eV, has peaks of 5.2 at 1.7 eV, 5.7 at 3.6 eV and 8.1 at 5.5 eV.", "Light of 589 nm lies above the direct gap, so the index there is the real part of a complex one, which we haven't tested and which can change fast with the wavelength. The mean index rises by 0.2297 from 656 to 486 nm, for an Abbe number of 5.8, which doesn't count, since the crystal absorbs at or near those wavelengths.", "Sunlight (AM1.5G) offers 36.9 mA/cm² above the band gap of 1.27 eV, of which a film 500 nm thick on a mirror, with no reflection at its front, absorbs 34.9. With only the radiative loss of a perfect absorber with that gap, a film's efficiency would be 31.1%. That is as uncertain as the absorption near the edge.", "The shift exceeds the gap that it corrects, so the strength of the absorption near the edge is uncertain. Where that absorption is strong, the index is uncertain too, even at long wavelengths. In a magnet one shift for all transitions is crude, and those within an ion's own shell, which colour many such crystals, are missing. If p, d or f levels of Tl and I form a band edge, spin–orbit coupling mixes them, which can brighten a weak or forbidden transition, though not one that parity forbids, and can shrink the spread between polarisations.", "The remaining notes are on the crystal's structure and ground state.", "The crystal's strongest bonds, judged by their lengths, formed layers before its relaxation, and now form a three-dimensional network.", "The magnetic order is undecided, since the lowest states are too close to rank with confidence."]}, "run_times": {"this_property": ["HSE06 single point with band energies (9 atoms, 36 k-points, bands at 9 k-points, spin-polarised): 63 s on 16 vCPUs (Intel Xeon).", "r²SCAN+U+rVV10 single point with independent-particle optics (9 atoms, 192 k-points, 48-point k-mesh for the optics, 117 bands, k·p interpolation between the k-points, spin-polarised): 34 s on 16 vCPUs (Intel Xeon).", "r²SCAN+U+rVV10 single point with independent-particle optics (9 atoms, 192 k-points, 1 k-point for the optics, 21 empty bands, spin-polarised): 53 s on 16 vCPUs (Intel Xeon).", "Together these used 40 vCPU-minutes."]}}